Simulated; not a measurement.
{"material": "amorphous Si₅₀La₃₃B₁₇ oxide", "nominal_atomic_percent": {"B": 6.18, "La": 12.0, "O": 63.64, "Si": 18.18}, "how_its_cells_were_made": "The learned potential PET-MAD-S 1.6 cooled 6 melts of about 99 atoms (starting temperature 4200 to 4500 K) at 120 K/ps, with its pressure corrected to DFT's, to 45% of their starting temperature, and then to 300 K in a few ps. VASP, in r²SCAN+rVV10 without spin, then relaxed each glass's atoms and volume at 0 K. Springs kept the hot anions from pairing. So fast a quench leaves more disorder than a real glass has, and the composition may really crystallise or unmix.", "cell": "Number 5 of 6. One cell's values scatter about the glass's.", "atoms_in_the_cell": {"B": 6, "La": 12, "O": 63, "Si": 18}, "structure": {"method": "A learned potential's quench, last relaxed in r²SCAN+rVV10 by our DFT code.", "cubic_cell_side_angstrom": 11.219, "positions_angstrom": {"B": [[0.68, 8.13, 4.02], [6.8, 2.8, 6.05], [3.15, 7.78, 5.92], [0.94, 2.82, 10.09], [0.19, 7.21, 0.48], [0.34, 3.84, 7.87]], "La": [[5.09, 0.64, 9.24], [0.1, 5.7, 5.78], [9.78, 2.18, 5.29], [3.81, 4.73, 6.88], [3.1, 2.23, 1.02], [8.57, 3.63, 8.81], [6.89, 10.59, 5.18], [5.79, 6.83, 9.48], [10.58, 3.95, 1.72], [2.72, 10.69, 4.49], [2.6, 6.42, 2.72], [1.57, 8.56, 8.21]], "O": [[5.23, 1.87, 3.32], [5.11, 9.57, 3.95], [6.46, 4.51, 9.67], [6.61, 7.97, 5.3], [8.3, 9.35, 11.0], [10.8, 7.21, 7.77], [5.64, 7.13, 2.9], [10.8, 10.06, 7.16], [4.29, 0.07, 0.08], [10.0, 1.64, 2.76], [4.89, 2.82, 8.18], [0.46, 6.81, 3.77], [5.48, 3.18, 5.6], [4.67, 0.56, 5.6], [7.2, 1.53, 5.73], [1.74, 11.07, 0.07], [6.65, 2.35, 1.21], [2.62, 10.72, 8.78], [3.15, 8.89, 0.85], [1.52, 4.22, 7.37], [6.4, 6.94, 0.38], [6.34, 9.82, 9.18], [3.05, 9.08, 6.25], [3.07, 2.36, 4.66], [8.58, 6.65, 6.58], [5.89, 6.22, 7.1], [7.66, 3.63, 6.61], [0.52, 3.32, 4.55], [2.97, 0.04, 2.27], [10.01, 1.41, 7.49], [9.55, 10.15, 2.09], [8.3, 8.25, 8.57], [1.85, 1.88, 9.6], [8.77, 10.77, 8.77], [4.03, 7.3, 4.91], [0.89, 2.99, 0.2], [7.69, 5.52, 2.27], [8.63, 0.76, 0.62], [7.19, 1.78, 9.88], [9.51, 4.67, 4.04], [2.13, 3.79, 2.52], [9.2, 10.72, 5.16], [1.17, 7.7, 10.79], [10.41, 3.99, 7.11], [7.49, 3.22, 3.55], [2.56, 4.95, 4.74], [0.05, 11.13, 9.4], [3.29, 6.34, 0.6], [0.37, 6.05, 1.13], [0.53, 0.15, 5.06], [2.38, 6.88, 6.61], [7.59, 0.62, 3.01], [8.02, 8.11, 2.11], [7.01, 5.52, 4.77], [8.9, 5.85, 9.14], [11.07, 8.73, 4.97], [1.8, 8.7, 3.5], [8.93, 3.28, 0.1], [4.5, 2.88, 10.7], [3.45, 7.9, 9.57], [4.08, 5.11, 9.13], [0.11, 3.48, 9.22], [10.33, 8.04, 0.69]], "Si": [[9.06, 8.9, 1.14], [2.83, 7.63, 11.02], [5.35, 8.02, 4.22], [7.96, 4.79, 3.7], [5.02, 3.81, 9.49], [6.92, 6.92, 1.85], [6.75, 2.03, 2.77], [4.66, 1.97, 4.87], [7.05, 6.52, 6.04], [9.08, 0.48, 2.14], [2.03, 3.56, 4.13], [3.1, 10.5, 0.84], [10.69, 10.24, 5.5], [10.19, 0.0, 8.18], [1.59, 0.27, 9.72], [7.84, 2.08, 0.1], [9.23, 6.99, 8.1], [7.91, 9.58, 9.44]]}}, "density": {"method": "The volume that VASP's r²SCAN+rVV10 gave after the learned potential's quench.", "known_error": "It was 4% from the measured density (root mean square) in 45 oxide glasses and dense films.", "g_per_cm3": 3.82}, "thermal_conductivity": {"method": "Calculated by the harmonic theory of Allen and Feldman, in r²SCAN+rVV10 without spin, by our plane-wave PAW DFT code. That relaxed the cell's atoms again at its volume, to 0.003 eV/Å, and found its force constants by perturbation theory, at 500 eV and Γ. They were interpolated to 4×4×4 wavevectors, with the long-ranged forces of the Born charges. A mode's diffusivity sums its couplings to the others by the heat flux, and we gave that sum's delta function a Gaussian's standard deviation of 1.3 meV, which is four spacings of the lower half of the modes. The modes have Bose–Einstein statistics, and the structure is frozen at every temperature. Anharmonicity, the long free paths of sound waves, any electrons' heat and a film's interfaces are left out.", "known_error": "It usually reads low, and it failed its check on films. For about 55 bulk oxide glasses at room temperature, it gave a median 0.8 of the measured value, and 0.65 to 1.1 for eight in ten. About a quarter of those were measured as diffusivities, which we multiplied by our own heat capacities. For 19 oxide and nitride films the median was 0.8 too, but that range was 0.5 to 1.6, and it predicted the changes between one laboratory's films no better than assuming none. In–Zn and In–Ga–Zn oxides read 0.45 to 0.75, and no oxide of Hf or Zr could be checked. Other temperatures are nearly unchecked, and the cold values can be much lower still, as Si₃N₄'s was at 100 K.", "cautions": ["Some of these results are doubtful; see the notes after them."], "at_300_k_w_per_m_k": 0.569, "along_x_y_and_z_at_300_k_w_per_m_k": [0.563, 0.587, 0.557], "by_temperature_w_per_m_k": {"100 K": 0.335, "150 K": 0.429, "200 K": 0.492, "250 K": 0.536, "300 K": 0.569, "400 K": 0.615, "500 K": 0.644, "600 K": 0.663}, "notes_on_the_results": {"cautions": ["In this cell, some interpolated modes away from Γ are imaginary, and are left out."]}}, "dielectric_response": {"method": "Perturbation theory in r²SCAN+rVV10 by our DFT code, on a shifted 2×2×2 mesh, with the ions' part from the harmonic modes at Γ. One soft mode can dominate that part in a cell.", "known_error": "These weren't themselves checked against measurements. In 356 oxide cells both constants were a median 2% above those of a method in VASP, whose static constant erred by about 25% against measured oxides. That one was 1.6 to 1.8 times too high for five of nine films with much La or Zr, and only 0.4 to 0.6 of the four highest measured constants, those of Nb₂O₅, SrTa₂O₆, LaLuO₃ and a bismuth borate.", "electronic_dielectric_constant": 2.88, "static_dielectric_constant": 11.1, "mean_born_charges_e": {"B": 2.19, "La": 4.0, "O": -1.89, "Si": 3.22}}, "run_times": ["r²SCAN+rVV10 relaxation, perturbation theory with a field and Allen–Feldman sums in our DFT code (99 atoms): 537 s on 16 vCPUs (AMD EPYC)."]}